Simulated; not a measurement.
{"formula": "Na2YTiS4", "space_group": "P2/m", "property": "relaxed structure and formation energy", "method": {"name": "r²SCAN", "program": "dft", "known_error": "On compounds other than oxides and halides in our tests, it missed measured formation enthalpies by 0.06 eV per atom and volumes by 1.6% on average. Its competing phases and elements may have used any of our builds. Put on one zero, their energies agreed within 0.13 meV per atom in nine of ten, but about one magnetic run in fifty ended in another state."}, "notes": ["A learned potential took the relaxation's first steps, and DFT finished it. No distortion of lower symmetry was looked for, except any that an order of spins or orbitals brings, so the crystal may be unstable against one.", "The hull is built from a list of measured and predicted phases of these elements, in the same method. Most of those were relaxed by a learned potential and then loosely by DFT, which in a few left the potential's cell as it was.", "In our tests the cohesive energies of 22 transition metals missed by 0.4 eV per atom on average, and a compound carries its elements' errors in proportion.", "A label such as Na1 counts that element's sites, in the structure's order.", "The formation energy is relative to bcc Na, hcp Y (ferromagnetic in r²SCAN, unlike the real metal; the moments lower that metal by about 40 meV per Y atom), ω-Ti (lower in r²SCAN than its usual form) and orthorhombic S₈.", "Our list of phases has no other structure of this formula, so none was compared.", "r²SCAN can choose the wrong magnetic order, or give one to a crystal that really has none."], "caution": "Some of these results are doubtful; see the notes after them.", "values": {"formation_energy_eV_per_atom": -1.826, "energy_above_hull_meV_per_atom": 46, "cohesive_energy_eV_per_atom": 4.67, "band_gap_eV": 0.09, "gap_is_direct": false, "least_direct_gap_eV": 0.35, "density_g_per_cm3": 3.11, "volume_Å3_per_atom": 20.73, "magnetic_order": "ferromagnetic", "kind_of_order_is_decided_in_this_method": false, "net_moment_μB_per_formula_unit": 1.0, "dimensions_of_bonding": 3, "is_polar": false, "nearest_neighbours_Å": {"Ti–S": 2.55, "Y–S": 2.71, "Na–S": 2.81}, "neighbours": {"Na1": "6 S at 2.94 Å [NaS₆ octahedron, angles 81 to 99°]", "Na2": "6 S at 2.81 Å [NaS₆ octahedron, angles 80 to 100°]", "Y": "6 S at 2.71 Å [YS₆ octahedron, angles 85 to 95°]", "Ti": "6 S (2 at 2.55 and 4 at 2.57 Å) [TiS₆ octahedron, angles 84 to 96°]", "S1": "1 Ti at 2.55 Å, 2 Y at 2.71 Å and 3 Na (2 at 2.81 and 1 at 2.94 Å)", "S2": "2 Ti at 2.57 Å, 1 Y at 2.71 Å and 3 Na (1 at 2.81 and 2 at 2.94 Å)"}, "shortest_distances_of_other_pairs_Å": {"Na–Na": 3.8, "Y–Ti": 3.8, "Y–Y": 3.82, "Ti–Ti": 3.82, "Na–Y": 3.96, "Na–Ti": 3.96}, "lowest_mixture_of_other_formulas": [{"formula": "NaTiS2", "space_group": "R-3m", "share_of_atoms": 0.5, "formation_energy_eV_per_atom": -1.597, "structure_is_from": "the Materials Project"}, {"formula": "NaYS2", "space_group": "R-3m", "share_of_atoms": 0.5, "formation_energy_eV_per_atom": -2.146, "structure_is_from": "the Materials Project"}], "energy_above_that_mixture_meV_per_atom": 46}, "structure": {"cell": {"a": 6.572, "b": 3.823, "c": 6.959, "beta": 108.43}, "sites": [["Na", "1a", 0, 0, 0], ["Na", "1e", 0.5, 0.5, 0], ["Y", "1f", 0, 0.5, 0.5], ["Ti", "1g", 0.5, 0, 0.5], ["S", "2m", 0.2602, 0, 0.7255], ["S", "2n", 0.2793, 0.5, 0.2855]], "relaxed_in": "r²SCAN", "before_relaxation": {"source": "a calculated one from the Alexandria database", "space_group": "P2/m", "cell": {"a": 6.59, "b": 3.788, "c": 7.036, "beta": 108.13}, "sites": [["Na", "1a", 0, 0, 0], ["Na", "1e", 0.5, 0.5, 0], ["Y", "1f", 0, 0.5, 0.5], ["Ti", "1g", 0.5, 0, 0.5], ["S", "2m", 0.2609, 0, 0.724], ["S", "2n", 0.2801, 0.5, 0.2864]]}}, "notes_on_the_results": {"notes": ["Through its 6 S, Na1 shares edges with 6 Na, 4 Y and 2 Ti, and corners with 6 Ti. Through its 6 S, Na2 shares edges with 6 Na, 2 Y and 4 Ti, and corners with 6 Y. Through its 6 S, Y shares edges with 6 Na, 2 Y and 4 Ti, and corners with 6 Na. Through its 6 S, Ti shares edges with 6 Na, 4 Y and 2 Ti, and corners with 6 Na.", "The magnetic order is undecided, since the lowest states are too close to rank with confidence.", "The gap depends on the order: in r²SCAN and on the same k-points, another state, with opposed spins and no net moment, has a gap that is 0.11 eV wider.", "The band gap is indirect, from a point near k = (0.5, 0.23, 0) to the zone-boundary point k = (0.5, 0.5, −0.5). Both edges of the gap belong to the majority spin. The least direct gap within one spin lies at a point near k = (0.5, 0.32, −0.5). Here k is in the reciprocal axes of the conventional cell.", "Calculated moments can open a gap as narrow as this crystal's in one that is really a metal, as r²SCAN's do in TaSe₂, though a real gap may also be wider."]}, "run_times": {"relaxation_and_ground_state": ["The learned potential PET-MAD, first guess at the structure, which DFT may not use (8 atoms): 12 s on 4 vCPUs (Intel Xeon).", "r²SCAN single point, 4 runs (8 atoms): from 19 s (200 k-points, light settings) to 27 s (200 k-points, spin-polarised, light settings) on 4 vCPUs (Intel Xeon), summing to 95 s.", "r²SCAN single point, 16 runs (spin-polarised): from 4 s (8 atoms, 240 k-points, light settings) to 41 s (32 atoms, 60 k-points, light settings) on 16 vCPUs, summing to 4.9 min.", "r²SCAN relaxation (8 atoms, 240 k-points, spin-polarised, 5 steps): 21 s on 16 vCPUs (Intel Xeon).", "r²SCAN single point with band energies, 3 runs (8 atoms, 560 k-points, spin-polarised): from 9 s (bands at 28 k-points) to 29 s (bands at 23 k-points) on 16 vCPUs, summing to 48 s.", "Together these used 1.7 vCPU-hours."]}}